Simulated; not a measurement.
{"material": "amorphous SiO₂/largely crystalline HfO₂ with an oxide layer of 75% Ti and 25% Pr", "family": "dipole layers between amorphous silica and largely crystalline hafnia", "design": {"dopant": "Ti", "codopant": "Pr", "share": 25}, "added_cations_1e14_per_cm2": {"Pr": 1.81, "Ti": 5.44}, "method": "Learned potentials made this structure. NEP89 quenched the two films, and PET-MAD relaxed them, and then, with every mass set to 25 u, melted the middle of the stack at 5000 K, held it at 3200 K for 4.5 ps, cooled it to 1400 K in 9 ps and then to 100 K, and relaxed it. r²SCAN in our DFT code at 500 eV (PAW, Γ point, dipole correction) then relaxed it for up to 12 steps, towards 0.12 eV/Å. Atoms tagged 0 stayed where the potentials put them, and those tagged 2 moved as one body. The undoped stacks' and crystalline oxides' values were calculated beforehand in our DFT code, with the same PAW files. A threshold shift is the vacuum step of a blank, which is the same stack with a layer of HfO₂, less this stack's. The learned potential is poor for open 4f shells, so it melted La in place of Pr, and only the DFT relaxation tells the two apart. There Pr is trivalent, with its 4f electrons held in the core, so their levels are left out of the gap.", "check_against_measurements": "This method missed its check: for six elements, differences between mean shifts were 0.32 V off, where 0.25 was allowed and predicting no change gives 0.44. That supports a large change's direction, and not its size. The other quantities are unchecked. No measured shift was compared for Pr. Measured with Ti alone, in other stacks: about +0.25 V for 1 nm of its oxide (Maeng et al., Applied Physics Letters 96, 082905, 2010).", "limits": "There is no silicon channel, gate metal or fixed charge, and the layer was put at the interface by hand. The potentials have no explicit long-range electrostatics. PET-MAD's energies favour large dipoles more than r²SCAN's do, so it probably exaggerates differences between layers. The slab's free faces can set its gap. The melt's height is fixed by an assumed volume for each oxide, which the added thickness mostly repeats.", "note": "This is one small glass. Its step scatters from glass to glass by 0.6 to 1.2 V, depending on the layer, so only the mean of many is a prediction. A state's shares are as our DFT code divides it among the atoms, and another division would give other shares.", "caution": "Some of these results are doubtful; see the notes after them.", "zero_of_the_shifts": "The blank only adds HfO₂ to HfO₂, which should shift nothing, yet its vacuum step lies 0.26 ± 0.05 V from that of the stack with no layer, for an unknown cause. So the zero of these shifts is unsure by about that much, and those from the blank were mostly more negative than the measured ones. This layer's mean shift is negative from the blank and positive from the stack with no layer, so the calculation doesn't show which way it moves a threshold.", "threshold_shift_of_all_cells_V": {"mean": -0.144, "standard_error": 0.068, "cells": 127, "mean_from_the_stack_with_no_layer": 0.122}, "r2SCAN": {"vacuum_step_hafnia_less_silica_eV": -1.313, "slab_gap_eV": 3.208, "highest_filled_state_shares": {"O": 0.95, "Si": 0.0, "Hf": 0.05, "Ti": 0.0, "Pr": 0.0}, "lowest_empty_state_shares": {"O": 0.2, "Si": 0.01, "Hf": 0.01, "Ti": 0.78, "Pr": 0.01}, "threshold_shift_V": -0.052, "largest_force_left_eV_per_angstrom": 0.066, "dopants": {"Pr": {"effective_coordination_number": 5.83, "oxygen_bond_angstrom": 2.428, "share_of_its_oxygens_on_Si": 0.18, "share_of_its_oxygens_on_Hf": 0.55}, "Ti": {"effective_coordination_number": 4.18, "oxygen_bond_angstrom": 1.852, "share_of_its_oxygens_on_Si": 0.48, "share_of_its_oxygens_on_Hf": 0.39}}, "Si_O_Si_bridges": 42, "oxygens_on_one_Si": 12, "O_O_bonds": 0}, "structure_from_the_learned_potentials": {"cell_angstrom": [10.5, 10.5, 29.0], "elements": "O O O O O Si Si O Si Si Si Si O O O O O O Si O O O Si O Si Si O Si Si O O O O O O Si O O O O Si O O O O Si Si Si O O O Si Si Si O O O O O O O Si O O O Si O O Si Si O O Hf O O O Hf Hf O O O O Hf O O Hf O O Hf O Hf O O O Hf O O O O O Hf Hf O O O O O O O Hf O O O O O O O Hf Hf Hf Hf O O O O O Hf O O Hf Hf O O Hf Hf O O Hf Hf O Hf Hf O O Ti O O O O Ti Ti Ti O Ti O O O O O O O O Ti Pr O O Pr", "tags": "00011101110100101100001110110011101000110001010010101100001001111000111112211211212111211122221112222112222221121112112221112222221211211211122111111111111111111111111", "positions_angstrom": [[0.65, 7.372, 8.647], [7.923, 1.244, 8.876], [8.606, 9.774, 5.862], [1.736, 6.136, 13.053], [1.208, 9.433, 14.042], [6.786, 5.538, 9.791], [7.054, 9.508, 6.305], [7.03, 6.447, 11.098], [8.233, 2.873, 9.226], [5.918, 0.846, 14.046], [3.577, 5.791, 7.238], [2.46, 9.925, 13.096], [9.646, 9.429, 8.17], [1.666, 3.479, 5.31], [9.156, 7.75, 10.32], [0.365, 2.667, 7.409], [0.426, 4.137, 11.811], [3.778, 6.884, 11.125], [6.63, 6.561, 7.04], [2.725, 1.775, 6.932], [2.504, 6.864, 6.638], [7.392, 6.573, 8.485], [3.462, 1.263, 15.247], [0.952, 1.581, 11.239], [8.8, 1.762, 13.942], [6.426, 0.661, 8.613], [5.535, 0.433, 9.939], [10.323, 2.716, 11.393], [10.016, 9.482, 6.602], [9.395, 3.806, 5.538], [9.649, 2.829, 9.945], [7.365, 4.013, 10.059], [5.544, 8.676, 11.559], [0.58, 0.2, 6.419], [5.437, 0.637, 12.506], [1.262, 1.297, 7.422], [8.175, 3.65, 7.851], [7.003, 2.709, 5.611], [7.596, 9.916, 11.248], [5.187, 5.207, 9.739], [0.353, 3.848, 6.262], [1.536, 0.612, 8.85], [5.041, 6.431, 7.329], [4.924, 1.844, 14.859], [3.737, 4.37, 6.492], [4.486, 7.687, 12.342], [5.783, 1.675, 5.921], [3.136, 2.977, 5.927], [9.25, 2.192, 12.466], [4.432, 2.27, 5.194], [2.522, 10.186, 11.481], [7.929, 3.869, 6.264], [3.652, 5.509, 10.191], [1.378, 0.256, 10.442], [6.676, 9.743, 7.878], [6.801, 7.912, 6.136], [5.627, 1.62, 7.555], [6.175, 0.134, 5.479], [1.979, 3.656, 13.832], [0.434, 5.36, 6.879], [0.163, 8.031, 6.185], [10.215, 8.495, 9.368], [0.398, 9.485, 10.437], [7.211, 1.76, 13.98], [3.479, 8.624, 13.25], [0.928, 6.899, 7.092], [2.892, 5.455, 8.669], [7.207, 5.324, 6.154], [6.015, 10.239, 11.316], [1.814, 4.635, 12.505], [2.928, 4.502, 11.255], [2.82, 0.835, 13.82], [10.358, 2.334, 18.362], [1.541, 0.13, 21.794], [10.285, 8.235, 23.804], [6.88, 4.024, 19.587], [6.868, 7.788, 18.447], [3.288, 1.547, 22.277], [3.385, 9.226, 19.863], [5.08, 6.47, 18.174], [6.79, 0.177, 23.748], [10.321, 3.919, 19.872], [10.286, 6.795, 22.28], [6.809, 6.511, 20.112], [5.38, 6.913, 13.518], [8.66, 5.15, 19.612], [5.037, 7.91, 21.99], [10.296, 8.428, 16.23], [1.574, 10.292, 19.732], [2.81, 2.392, 16.195], [5.038, 9.383, 23.378], [8.549, 5.382, 21.794], [3.288, 0.178, 23.75], [8.534, 7.908, 21.992], [3.251, 2.514, 18.443], [3.41, 1.284, 20.16], [8.431, 1.42, 18.209], [6.784, 8.236, 23.806], [5.037, 2.661, 21.986], [6.789, 5.426, 23.749], [5.038, 4.133, 23.377], [1.478, 5.11, 19.594], [4.852, 3.866, 17.988], [10.29, 5.426, 23.754], [3.288, 5.428, 23.752], [3.288, 8.238, 23.804], [8.549, 0.13, 21.794], [1.54, 5.38, 21.794], [10.29, 0.176, 23.752], [10.248, 7.914, 18.32], [9.09, 3.947, 17.754], [8.538, 2.659, 21.992], [3.214, 3.987, 19.864], [1.643, 1.271, 18.441], [3.291, 6.501, 20.083], [1.537, 7.908, 21.993], [10.26, 9.256, 19.858], [3.207, 7.754, 18.424], [3.286, 6.798, 22.279], [6.785, 6.797, 22.28], [1.538, 9.383, 23.379], [1.581, 8.976, 18.148], [0.128, 5.022, 15.684], [1.515, 6.515, 18.106], [5.042, 0.134, 21.793], [10.29, 2.986, 23.801], [8.538, 9.382, 23.379], [6.786, 2.987, 23.803], [1.54, 2.658, 21.99], [1.54, 4.132, 23.379], [8.474, 10.441, 19.671], [3.29, 2.986, 23.803], [6.733, 9.229, 19.917], [5.019, 5.13, 19.688], [6.787, 1.549, 22.278], [10.283, 6.516, 20.061], [10.226, 1.244, 20.106], [8.541, 4.132, 23.378], [5.074, 10.469, 19.692], [6.753, 1.28, 20.133], [6.721, 2.571, 18.209], [10.289, 1.545, 22.277], [5.039, 5.383, 21.792], [7.677, 5.654, 14.982], [7.016, 7.238, 14.442], [5.062, 1.354, 18.143], [5.94, 9.884, 14.757], [8.526, 6.52, 18.106], [9.268, 2.905, 14.999], [10.489, 10.115, 15.468], [4.848, 9.054, 16.132], [7.829, 8.062, 11.466], [6.974, 3.604, 16.463], [1.688, 3.956, 15.665], [3.593, 10.397, 16.098], [0.108, 0.955, 16.558], [1.493, 3.723, 17.878], [3.604, 7.738, 16.273], [6.428, 7.691, 16.166], [9.254, 0.262, 14.314], [8.462, 9.055, 18.131], [8.178, 7.946, 13.263], [8.77, 4.345, 15.958], [1.517, 7.119, 15.033], [5.126, 9.09, 17.968], [2.904, 5.196, 15.802], [5.233, 5.154, 16.091]]}, "structure_after_r2SCAN": {"cell_angstrom": [10.5, 10.5, 29.0], "elements": "O O O O O Si Si O Si Si Si Si O O O O O O Si O O O Si O Si Si O Si Si O O O O O O Si O O O O Si O O O O Si Si Si O O O Si Si Si O O O O O O O Si O O O Si O O Si Si O O Hf O O O Hf Hf O O O O Hf O O Hf O O Hf O Hf O O O Hf O O O O O Hf Hf O O O O O O O Hf O O O O O O O Hf Hf Hf Hf O O O O O Hf O O Hf Hf O O Hf Hf O O Hf Hf O Hf Hf O O Ti O O O O Ti Ti Ti O Ti O O O O O O O O Ti Pr O O Pr", "tags": "00011101110100101100001110110011101000110001010010101100001001111000111112211211212111211122221112222112222221121112112221112222221211211211122111111111111111111111111", "positions_angstrom": [[0.65, 7.372, 8.647], [7.923, 1.244, 8.876], [8.606, 9.774, 5.862], [1.867, 6.077, 12.859], [1.316, 9.315, 13.838], [6.844, 5.504, 9.776], [7.054, 9.508, 6.305], [7.013, 6.434, 11.08], [8.281, 2.857, 9.213], [6.068, 0.864, 13.968], [3.577, 5.791, 7.238], [2.563, 9.835, 12.921], [9.646, 9.429, 8.17], [1.666, 3.479, 5.31], [9.172, 7.668, 10.246], [0.365, 2.667, 7.409], [0.536, 4.157, 11.544], [3.894, 6.842, 10.99], [6.63, 6.561, 7.04], [2.725, 1.775, 6.932], [2.504, 6.864, 6.638], [7.392, 6.573, 8.485], [3.532, 1.172, 15.007], [0.958, 1.51, 11.278], [8.942, 1.764, 13.784], [6.426, 0.661, 8.613], [5.511, 0.426, 9.909], [10.389, 2.722, 11.27], [10.016, 9.482, 6.602], [9.395, 3.806, 5.538], [9.748, 2.74, 9.808], [7.493, 4.013, 10.1], [5.644, 8.665, 11.482], [0.58, 0.2, 6.419], [5.598, 0.666, 12.434], [1.262, 1.297, 7.422], [8.175, 3.65, 7.851], [7.003, 2.709, 5.611], [7.663, 9.923, 11.103], [5.266, 5.097, 9.648], [0.353, 3.848, 6.262], [1.536, 0.612, 8.85], [5.041, 6.431, 7.329], [4.99, 1.82, 14.716], [3.737, 4.37, 6.492], [4.597, 7.623, 12.211], [5.783, 1.675, 5.921], [3.136, 2.977, 5.927], [9.232, 2.375, 12.331], [4.432, 2.27, 5.194], [2.591, 10.086, 11.311], [7.929, 3.869, 6.264], [3.747, 5.44, 10.117], [1.377, 0.221, 10.416], [6.676, 9.743, 7.878], [6.801, 7.912, 6.136], [5.627, 1.62, 7.555], [6.175, 0.134, 5.479], [1.966, 3.539, 13.601], [0.434, 5.36, 6.879], [0.163, 8.031, 6.185], [10.219, 8.488, 9.355], [0.356, 9.482, 10.445], [7.359, 1.777, 13.996], [3.622, 8.582, 13.119], [0.928, 6.899, 7.092], [2.892, 5.455, 8.669], [7.207, 5.324, 6.154], [6.089, 10.234, 11.242], [1.9, 4.578, 12.327], [3.093, 4.403, 11.179], [2.918, 0.773, 13.572], [10.427, 2.191, 18.025], [1.628, -0.028, 21.423], [10.372, 8.077, 23.433], [6.958, 3.887, 19.24], [6.958, 7.654, 18.113], [3.375, 1.388, 21.906], [3.461, 9.091, 19.507], [5.174, 6.341, 17.832], [6.877, 0.019, 23.377], [10.413, 3.77, 19.574], [10.373, 6.637, 21.909], [6.898, 6.366, 19.755], [5.455, 6.812, 13.371], [8.747, 5.005, 19.268], [5.124, 7.752, 21.619], [10.312, 8.232, 15.885], [1.647, 10.147, 19.362], [2.806, 2.26, 15.927], [5.125, 9.225, 23.008], [8.636, 5.223, 21.423], [3.374, 0.019, 23.379], [8.621, 7.749, 21.621], [3.336, 2.386, 18.103], [3.506, 1.143, 19.794], [8.498, 1.319, 17.85], [6.871, 8.078, 23.436], [5.124, 2.503, 21.616], [6.876, 5.268, 23.378], [5.125, 3.974, 23.006], [1.549, 4.97, 19.236], [4.93, 3.733, 17.636], [10.377, 5.268, 23.383], [3.375, 5.27, 23.381], [3.375, 8.079, 23.433], [8.636, -0.028, 21.423], [1.627, 5.222, 21.424], [10.377, 0.017, 23.381], [10.319, 7.777, 17.97], [9.212, 3.86, 17.483], [8.625, 2.5, 21.621], [3.288, 3.85, 19.515], [1.715, 1.163, 18.122], [3.377, 6.359, 19.72], [1.624, 7.75, 21.622], [10.336, 9.115, 19.494], [3.29, 7.623, 18.088], [3.373, 6.639, 21.908], [6.872, 6.639, 21.909], [1.625, 9.224, 23.008], [1.661, 8.844, 17.773], [0.224, 5.032, 15.431], [1.607, 6.392, 17.735], [5.129, -0.024, 21.422], [10.376, 2.828, 23.43], [8.625, 9.223, 23.008], [6.873, 2.829, 23.432], [1.627, 2.5, 21.619], [1.627, 3.974, 23.008], [8.549, 10.311, 19.298], [3.377, 2.828, 23.432], [6.82, 9.095, 19.572], [5.1, 4.985, 19.328], [6.874, 1.39, 21.907], [10.367, 6.375, 19.687], [10.292, 1.092, 19.742], [8.628, 3.974, 23.007], [5.157, 10.336, 19.332], [6.827, 1.147, 19.759], [6.778, 2.451, 17.856], [10.376, 1.387, 21.906], [5.126, 5.224, 21.422], [7.792, 5.516, 14.644], [7.155, 7.104, 14.198], [5.135, 1.223, 17.78], [6.13, 9.9, 14.655], [8.599, 6.38, 17.743], [9.53, 2.802, 14.896], [10.498, 9.942, 15.159], [4.943, 8.953, 15.824], [7.853, 8.069, 11.352], [7.109, 3.584, 16.184], [1.726, 3.875, 15.42], [3.674, 10.274, 15.808], [0.145, 0.711, 16.309], [1.538, 3.614, 17.547], [3.712, 7.601, 15.961], [6.53, 7.548, 15.883], [9.414, 0.235, 13.926], [8.537, 8.93, 17.77], [8.29, 7.974, 13.118], [8.897, 4.296, 15.721], [1.642, 7.022, 14.867], [5.213, 8.965, 17.64], [3.008, 5.054, 15.511], [5.324, 5.11, 15.775]]}, "notes_on_the_results": {"known_limit": "Where our DFT code holds a lanthanide's 4f shell in the core, it uses pslibrary's PAW files with an added f projector. That projector was set by agreement with VASP, so a repeat in VASP isn't wholly independent. "}, "run_times": ["melt and quench of 2 cells with the learned potential PET-MAD, 64 runs (167 atoms): 2,218 to 6,392 s each on 4 vCPUs (AMD EPYC, Intel Xeon).", "r²SCAN relaxation in our DFT code, 128 runs (167 atoms): 130 to 1,013 s each on 16 vCPUs (AMD EPYC, Intel Xeon).", "HSE06 single point in our DFT code, 4 runs (167 atoms): 500 to 757 s each on 16 vCPUs (AMD EPYC)."]}